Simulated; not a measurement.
{"formula": "Pd2ZrIn", "space_group": "Fm-3m", "property": "relaxed structure and ground state", "method": {"name": "PBE0", "program": "dft", "in_general": "The crystal is relaxed with density functional theory in a plane-wave PAW code, using PBE0, a hybrid functional with a quarter of exact exchange, with spin. DFT starts from a learned potential's guess (PET-MAD or PET-OMat) where that lies near the starting structure, and from the starting structure too where the guess goes far. A few collinear magnetic orders are tried wherever a moment survives, and the relaxation keeps the starting symmetry unless such an order lowers it. All this is at 0 K, for perfectly ordered crystals, without zero-point energy, spin–orbit coupling, a Hubbard U or long-range dispersion forces. Here r²SCAN relaxes each crystal first and searches its magnetic orders. PBE0 then relaxes it again on a coarser k-mesh, and its energy is corrected to the usual mesh by the change that r²SCAN shows between the two. In HSE06, where we tested it, that leaves an error of about 2 meV per atom in an insulator, and up to 20 in a metal. Where both functionals give a crystal no moments and a gap of over 0.15 eV, and r²SCAN shows that the coarser mesh displaces its structure, that is corrected in the same way."}, "notes": ["PBE0 began from r²SCAN's result, and ran on a coarser k-mesh. Its energy is corrected to the usual mesh by the change that r²SCAN shows between the two, which in a metal leaves it uncertain by 5 to 20 meV per atom."], "structure": {"cell": {"a": 6.575}, "sites": [["Pd", "8c", 0.25, 0.25, 0.25], ["Zr", "4a", 0, 0, 0], ["In", "4b", 0.5, 0.5, 0.5]], "relaxed_in": "PBE0", "starting_structure": "a calculated one from the Materials Cloud three-dimensional crystals database, as copied in the data set Massive Atomic Diversity", "before_relaxation": {"space_group": "Fm-3m", "cell": {"a": 6.531}, "sites": [["Pd", "8c", 0.25, 0.25, 0.25], ["Zr", "4a", 0, 0, 0], ["In", "4b", 0.5, 0.5, 0.5]]}}, "values": {"volume_Å3_per_atom": 17.77, "density_g_per_cm3": 9.79, "formation_energy_eV_per_atom": -0.875, "band_gap_eV": 0.0, "magnetic_order": "none"}, "notes_on_the_results": {"notes": ["Relaxed Pd₂ZrIn: space group Fm-3m, 4 atoms in the primitive cell, 17.77 Å³ per atom, 9.79 g/cm³", "Neighbours: Pd has 4 In at 2.85 Å, 4 Zr at 2.85 Å and 6 Pd at 3.29 Å. Zr has 8 Pd at 2.85 Å and 6 In at 3.29 Å. In has 8 Pd at 2.85 Å and 6 Zr at 3.29 Å.", "Formation energy: −0.875 eV per atom, from fcc Pd (space group Fm-3m, ferromagnetic in the lowest state that our search found in PBE0, unlike the real metal), hcp Zr (space group P6_3/mmc) and tetragonal In (space group I4/mmm).", "Magnetism: no moments. No lower state with moments came from a search in r²SCAN, or from a start with high spins in PBE0.", "r²SCAN had relaxed the crystal to 17.81 Å³ per atom.", "Band gap (PBE0): none, so it is a metal."]}, "run_times": {"this_calculation": ["r²SCAN single point, 10 runs: from 3 s (4 atoms, 7×7×7 k-mesh) to 14 s (8 atoms, 256 k-points, spin-polarised, light settings) on 4 vCPUs (AMD EPYC), summing to 72 s.", "r²SCAN relaxation, 2 runs (4 atoms, 4 steps): 7 s (8×8×8 k-mesh) and 15 s (14×14×14 k-mesh) on 4 vCPUs (AMD EPYC).", "PBE0 single point, 3 runs (4 atoms, 7×7×7 k-mesh): from 15 s to 67 s (spin-polarised) on 16 vCPUs (AMD EPYC), summing to 2.3 min.", "PBE0 relaxation (4 atoms, 7×7×7 k-mesh, 4 steps): 74 s on 16 vCPUs (AMD EPYC).", "Together these used 63 vCPU-minutes."]}}